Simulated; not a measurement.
{"formula": "Tl2PbMnBr6", "space_group": "R-3", "property": "relaxed structure and formation energy", "method": {"name": "r²SCAN+U+rVV10 (U = 1.7 eV on Mn)", "program": "dft", "known_error": "On oxides and halides with a U in our tests, it missed measured formation enthalpies by 0.03 eV per atom and volumes by 2% on average. Its competing phases and elements may have used any of our builds. Put on one zero, their energies agreed within 0.13 meV per atom in nine of ten, but about one magnetic run in fifty ended in another state."}, "notes": ["A learned potential took the relaxation's first steps, and DFT finished it. No distortion of lower symmetry was looked for, except any that an order of spins or orbitals brings, so the crystal may be unstable against one.", "The values with spin–orbit coupling rest on a further run, with no atom moved and the spins started along c. All the others leave it out. In our tests on four compounds of Pb, formation energies lay 0.12 eV per atom below measured enthalpies on average without the coupling, and 0.03 below with it.", "The hull is built from a list of measured and predicted phases of these elements, in the same method. Most of those were relaxed by a learned potential and then loosely by DFT, which in a few left the potential's cell as it was.", "The energies of the metals with a U, and of O₂, F₂ and Cl₂, each have a shift that is fitted to measured formation enthalpies.", "The formation energy is relative to hcp Tl, fcc Pb, Mn's fitted energy and solid Br₂.", "Our list of phases has no other structure of this formula, so none was compared.", "Its gap is called direct or indirect in the zone of the magnetic cell, which is twice as large as the crystal's primitive cell and folds its bands.", "In our tests on five chlorides and bromides, the gap in r²SCAN with a U was up to 1.5 eV too narrow.", "With spin–orbit coupling a gap in r²SCAN+U+rVV10 is usually too narrow, so it needn't be nearer the real one than the gap without.", "r²SCAN+U+rVV10 can choose the wrong magnetic order, or give one to a crystal that really has none."], "values": {"formation_energy_eV_per_atom": -1.042, "energy_above_hull_meV_per_atom": 54, "band_gap_eV": 3.06, "gap_is_direct": false, "least_direct_gap_eV": 3.18, "density_g_per_cm3": 5.79, "volume_Å3_per_atom": 32.98, "magnetic_order": "antiferromagnetic", "kind_of_order_is_decided_in_this_method": true, "net_moment_μB_per_formula_unit": 0.0, "formation_energy_with_spin_orbit_eV_per_atom": -0.976, "band_gap_with_spin_orbit_eV": 2.71, "dimensions_of_bonding": 3, "is_polar": false, "nearest_neighbours_Å": {"Mn–Br": 2.67, "Pb–Br": 2.99, "Tl–Br": 3.3}, "neighbours": {"Tl": "6 Br (3 at 3.30 and 3 at 3.47 Å)", "Pb": "6 Br at 2.99 Å [PbBr₆ octahedron, angles 83 to 97°]", "Mn": "6 Br at 2.67 Å [MnBr₆ octahedron]", "Br": "1 Mn at 2.67 Å, 1 Pb at 2.99 Å and 2 Tl at 3.30 and 3.47 Å"}, "lowest_mixture_of_other_formulas": [{"formula": "TlMnBr3", "space_group": "Pnma", "share_of_atoms": 0.5, "formation_energy_eV_per_atom": -1.159, "structure_is_by_analogy": true}, {"formula": "TlPb2Br5", "space_group": "P2_1/c", "share_of_atoms": 0.32, "formation_energy_eV_per_atom": -1.051, "structure_is_from": "the Materials Project"}, {"formula": "Tl3PbBr5", "space_group": "P2_12_12_1", "share_of_atoms": 0.18, "formation_energy_eV_per_atom": -1.0, "structure_is_from": "the Materials Project"}], "energy_above_that_mixture_meV_per_atom": 54}, "structure": {"cell": {"a": 7.922, "c": 18.203}, "sites": [["Tl", "6c", 0, 0, 0.2694], ["Pb", "3a", 0, 0, 0], ["Mn", "3b", 0, 0, 0.5], ["Br", "18f", 0.0286, 0.4274, 0.25]], "relaxed_in": "r²SCAN+U+rVV10 (U = 1.7 eV on Mn)", "before_relaxation": {"source": "a calculated one from the Alexandria database", "space_group": "R-3", "cell": {"a": 7.974, "c": 18.919}, "sites": [["Tl", "6c", 0, 0, 0.2789], ["Pb", "3a", 0, 0, 0], ["Mn", "3b", 0, 0, 0.5], ["Br", "18f", 0.0293, 0.4309, 0.2485]]}}, "notes_on_the_results": {"notes": ["Through its 6 Br, Tl shares a face with 1 Mn, edges with 3 Tl and 3 Pb, and corners with 3 Mn. Through its 6 Br, Pb shares edges with 6 Tl, and corners with 6 Mn. Through its 6 Br, Mn shares faces with 2 Tl, and corners with 6 Tl and 6 Pb.", "Occupations of the d shells' natural orbitals, out of 1 for each spin, with U = 1.7 eV on Mn: Mn, majority 1.00 × 3, 0.99 × 2 and minority 0.10 × 2, 0.03 × 3."]}, "run_times": {"relaxation_and_ground_state": ["The learned potential PET-OMat, first guess at the structure, which DFT may not use (10 atoms): 7 s on 4 vCPUs (AMD EPYC).", "r²SCAN+U+rVV10 single point, 3 runs (10 atoms, spin-polarised): from 11 s (32 k-points, light settings) to 14 s (3×3×3 k-mesh, light settings) on 4 vCPUs (Intel Xeon), summing to 37 s.", "r²SCAN+U+rVV10 single point, 3 runs (20 atoms, 16 k-points, spin-polarised, light settings): 7 to 9 s each on 16 vCPUs (Intel Xeon), summing to 25 s.", "r²SCAN+U+rVV10 relaxation, 4 runs (spin-polarised): from 10 s (10 atoms, 5×5×5 k-mesh, 2 steps) to 29 s (20 atoms, 64 k-points, 2 steps) on 16 vCPUs (Intel Xeon), summing to 68 s.", "r²SCAN+U+rVV10 relaxation (20 atoms, 75 k-points, spin-polarised, 2 steps): 3.6 min on 32 vCPUs (Intel Xeon).", "r²SCAN+U+rVV10 single point (20 atoms, 75 k-points, spin-polarised): 3.5 min on 16 vCPUs (Intel Xeon).", "r²SCAN+U+rVV10 single point with band energies, 4 runs (20 atoms, spin-polarised): from 16 s (12 k-points, bands at 10 k-points) to 1.7 min (64 k-points, bands at 89 k-points) on 16 vCPUs, summing to 3.4 min.", "r²SCAN+U+rVV10+SOC single point with band energies, 2 runs (20 atoms, 12 k-points): 41 s (with a search for the band edges over many further k-points) and 45 s (bands at 10 k-points) on 16 vCPUs (Intel Xeon).", "Together these used 4.6 vCPU-hours."]}}